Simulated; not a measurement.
{"formula": "TiMnAl2", "space_group": "P4/mmm", "property": "surface energy and work function", "of": {"face": "(1 0 2)", "termination": "TiMnAl2, with TiMnAl2 at 2.26 Å beneath it as cut"}, "method": {"name": "r²SCAN on a slab", "program": "dft", "known_error": "In our r²SCAN tests on four faces of Fe and Ni, work functions were 0.25 to 1.0 eV too low, and Fe's mean surface energy matched measurement; other magnets' are untested."}, "notes": ["The slab was started in the crystal's magnetic order, and no other was tried at the face.", "The surface stress is rough: in our test on one face of a metal, it went from 0.8 to 1.9 N/m with the mesh and the thickness.", "The moments are sizes, for each element's outermost atoms, however deep those lie. Each is within a sphere whose radius is about 0.4 of its atom's shortest bond, so a change in that bond at the face changes the value by that alone.", "The slab is bare and stoichiometric. A learned potential (PET-OMat) chose its cut and starting positions, from which r²SCAN relaxed it. A reconstruction may have been missed, and no other thickness was tried.", "The remaining notes are on the crystal's structure and ground state.", "r²SCAN can give a metal moments that are too large, or that the real one lacks, and can choose the wrong order."], "caution": "The crystal's structure or ground state is in some doubt; see the notes after the results.", "structure": {"cell": {"a": 2.801, "c": 7.616}, "sites": [["Ti", "1a", 0, 0, 0], ["Mn", "1b", 0, 0, 0.5], ["Al", "2h", 0.5, 0.5, 0.2665]], "relaxed_in": "r²SCAN", "starting_structure": "a calculated one from the Alexandria database", "slab": {"atoms": 20, "thickness_A": 11.3, "surface_cell": {"a": 2.8, "b": 9.45, "gamma": 90.0}}}, "values": {"surface_energy_J_per_m2": 1.61, "work_function_eV": 4.46, "tensile_surface_stress_averaged_over_directions_N_per_m": 0.4, "outer_atoms_move_out_from_slab_middle_A": {"Al": 0.09, "Ti": -0.03, "Mn": 0.04}, "moment_within_spheres_of_topmost_atoms_μB": {"Mn": 3.8}, "their_moment_within_spheres_in_the_crystal_μB": {"Mn": 3.15}}, "ground_state": {"method": "r²SCAN", "program": "dft", "energy_above_hull_meV_per_atom": 25, "magnetic_order": "ferromagnetic", "kind_of_order_is_decided_in_this_method": false}, "notes_on_the_results": {"notes": ["The cut breaks 15.1 Mn–Al (2.66 Å), 15.1 Ti–Al (2.84 Å), 7.6 Al–Al (2.80 Å), 3.8 Mn–Mn (2.80 Å) and 3.8 Ti–Ti (2.80 Å) bonds per nm², for the two new faces together.", "The remaining notes are on the crystal's structure and ground state.", "The magnetic order is undecided, since the lowest states are too close to rank with confidence."]}, "run_times": {"this_property": ["The learned potential PET-OMat, first guess at the structure, which DFT may not use (4 atoms): 8 s on 4 vCPUs (AMD EPYC).", "The learned potential PET-OMat, screening and relaxations of candidate slabs, 3 runs (at most 96 atoms): from 26 s (1 face) to 1.7 min (14 faces) on 16 vCPUs, summing to 2.8 min.", "r²SCAN relaxation in a fixed cell, 4 runs (spin-polarised, cell with vacuum): from 35 s (32 atoms, 39 k-points, 4 steps) to 1.8 min (20 atoms, 52 k-points, 5 steps) on 16 vCPUs, summing to 4.0 min.", "r²SCAN single point, 4 runs (spin-polarised): from 29 s (8 atoms, 1,920 k-points) to 91 s (20 atoms, 120 k-points, cell with vacuum) on 16 vCPUs, summing to 3.5 min.", "r²SCAN single point, 4 runs (spin-polarised): from 20 s (4 atoms, 3,600 k-points) to 59 s (4 atoms, 3,480 k-points) on 4 vCPUs (Intel Xeon), summing to 2.9 min.", "Together these used 2.9 vCPU-hours.", "These runs were for 4 cuts of its faces together."]}}